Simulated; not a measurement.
{"formula": "Mg2TiZn3", "space_group": "P4/mmm", "property": "Bader charges", "method": {"name": "r²SCAN, with Bader's analysis of the density", "program": "our DFT code", "known_error": "In our tests on over 100 crystals, our DFT code's and VASP's mean charges of an element differed by 0.01 e in the median, and by about 0.3 e at most, in perchlorates, where our DFT code's match a calculation with all the electrons."}, "notes": ["Sites are numbered by element in the order of the structure's list, and are given only where an element's atoms differ by 0.05 e or more.", "A Bader charge is not an oxidation state: in a salt it's usually smaller, and in an alloy it also counts how the atoms share the space.", "Our own script averages the atoms' charges, and gives any maximum of the density on a bond between two like atoms of a non-metal or metalloid to those atoms.", "Electrons between the atoms, as in an electride, count as an atom's unless the density has a maximum there."], "structure": {"cell": {"a": 3.103, "c": 10.273}, "sites": [["Mg", "2g", 0, 0, 0.3268], ["Ti", "1a", 0, 0, 0], ["Zn", "1d", 0.5, 0.5, 0.5], ["Zn", "2h", 0.5, 0.5, 0.1553]], "relaxed_in": "r²SCAN", "starting_structure": "a calculated one from the Alexandria database"}, "values": {"mean_charges_e": {"Mg": 1.54, "Ti": 1.03, "Zn": -1.37}, "charges_of_unlike_sites_e": {"Zn1": -1.65, "Zn2": -1.23}, "mean_basin_volumes_Å3": {"Mg": 6.3, "Ti": 12.5, "Zn": 24.6}}, "ground_state": {"method": "r²SCAN", "program": "our DFT code", "energy_above_hull_meV_per_atom": 59, "magnetic_order": "none"}, "run_times": {"this_property": ["Our DFT code, r²SCAN single point with Bader charges (6 atoms, 864 k-points): 13 s on 4 vCPUs (AMD EPYC)."]}}